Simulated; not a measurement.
{"formula": "K2Na(CO3)(HCO3)·2H2O", "space_group": "Pnma", "property": "spin–orbit splittings at the band edges", "method": {"name": "r²SCAN with spin–orbit coupling", "program": "dft", "known_error": "In our tests on 11 semiconductors with no atom heavier than tellurium, r²SCAN's split-off energies were typically 5% under the measured ones (in Carrier and Wei, arXiv:cond-mat/0403409), while its gaps are usually too narrow, and its spin splittings have had only one test against measurement (Sakano et al., arXiv:1205.3005)."}, "notes": ["The bands, and so the gap, were made self-consistent with spin–orbit coupling, with no atom moved.", "The crystal has an inversion, which with time reversal keeps every level twofold, so no band's spins are split.", "The remaining notes are on the crystal's structure and ground state.", "The gap in r²SCAN+rVV10 is typically 20 to 30% too narrow, by our tests."], "values": {"r²SCAN_gap_without_the_coupling_eV": 5.13, "r²SCAN_gap_with_the_coupling_eV": 5.13, "valence_top_at": "Γ", "conduction_bottom_at": "Γ", "valence_spin_splitting_meV": 0, "valence_spin_splitting_coefficient_α_eV_Å": 0, "conduction_spin_splitting_meV": 0, "conduction_spin_splitting_coefficient_α_eV_Å": 0}, "structure": {"cell": {"a": 9.144, "b": 7.772, "c": 11.396}, "sites": [["K", "8d", 0.1984, 0.0115, 0.1174], ["Na", "4c", 0.4667, 0.25, 0.8376], ["H", "4c", 0.4983, 0.25, 0.5346], ["H", "8d", 0.0388, 0.622, 0.703], ["H", "8d", 0.0966, 0.113, 0.3804], ["C", "4c", 0.1668, 0.25, 0.8572], ["C", "4c", 0.3415, 0.25, 0.3748], ["O", "4c", 0.0202, 0.25, 0.8739], ["O", "4c", 0.2085, 0.25, 0.7517], ["O", "4c", 0.234, 0.25, 0.4476], ["O", "4c", 0.249, 0.25, 0.9458], ["O", "4c", 0.32, 0.25, 0.2633], ["O", "4c", 0.4751, 0.25, 0.4127], ["O", "8d", 0.0241, 0.0414, 0.34]], "relaxed_in": "r²SCAN+rVV10", "starting_structure": "a calculated one from the Materials Project"}, "ground_state": {"method": "r²SCAN+rVV10", "program": "dft", "energy_above_hull_meV_per_atom": 2, "magnetic_order": "none"}, "notes_on_the_results": {"notes": ["Without the coupling, neither edge is a threefold level that lies clear of the other bands, so no split-off energy is given."]}, "run_times": {"this_property": ["r²SCAN single point, 2 runs (72 atoms): 12 s (18 k-points) and 25 s (54 k-points) on 16 vCPUs (AMD EPYC).", "r²SCAN single point with band energies, 2 runs (72 atoms, 18 k-points): 12 s (bands at 4 k-points) and 29 s (bands at 47 k-points) on 16 vCPUs (AMD EPYC).", "r²SCAN+SOC single point with band energies (72 atoms, 18 k-points, with a search for the band edges over many further k-points): 55 s on 16 vCPUs (AMD EPYC).", "Together these used 35 vCPU-minutes."]}}